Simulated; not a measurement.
{"property": "core-level binding energies and their shifts (XPS)", "surface": "hydroxylated monoclinic HfO₂(001), with 7.6 bridging OH per nm²", "species": "What this step leaves on the surface.", "step": "First ligand exchange, on hydroxylated monoclinic HfO₂(001), with 7.6 bridging OH per nm²: MoO₂Cl₂ binds at O–H and loses Cl as HCl", "equation": "O–H* + MoO₂Cl₂ → O–MoO₂Cl* + HCl", "notation": "A star marks what is bound to the surface.", "molecules": ["MoO₂Cl₂, dichlorodioxomolybdenum", "HCl, hydrogen chloride"], "structure_from": "r²SCAN+rVV10 in our DFT code relaxed it, after a search with a learned potential. In that functional the step's energy is -1.43 eV, where a negative one is downhill. That doesn't show that the step occurs, and the product may have lower forms.", "series": ["Core levels after a step on several surfaces: MoO₂Cl₂ binds at X–H and loses Cl as HCl, changing the surface", "Core levels after a step on hydroxylated monoclinic HfO₂(001), with 7.6 bridging OH per nm²: MoO₂Cl₂ loses one Cl after another, the first as it arrives from the gas, changing the number of ligands already lost"], "slab": "The slab was cut from the bulk crystal, with 4 trilayers, of which the lowest is held. Water was split on it, at places that were sought with the learned potential PET-MAD and ranked in r²SCAN+rVV10. Its back has the same ending, which is held too. Here its cell has 74 O, 32 Hf, 15 H, Mo and Cl in all, on 1.06 nm², which makes 0.95 of the added species per nm².", "definition": "A binding energy is the energy that takes one electron out of that atom's core shell, with the other electrons relaxed and the nuclei held, as in the main line of an X-ray photoelectron spectrum (XPS). It counts from the clean face's vacuum level, with the substrate's own lines held where they are on the clean face, as spectra are aligned in practice. A measured spectrum counts from the sample's Fermi level, and so lies several eV lower, so it's the distances between the lines here, the substrate's included, that compare with one. A shift is this line less the other, so that a positive one is a higher binding energy. Its initial-state part is the change in the depth of the shell's Kohn–Sham level without a hole, and its final-state part is the rest, which is negative where the hole is better screened. Satellites, multiplets and vibrations are left out.", "method": "Plane-wave PAW DFT in VASP 6.6.1, in r²SCAN, HSE06 and PBEsol, all on that one structure, with a cutoff of 450 eV, real-space projectors, Gaussian smearing of 0.05 eV, the Γ point, and the Coulomb kernel cut off across the vacuum. The PAW files are O, Hf_sv_GW, H, Mo_sv and Cl_GW. Each energy is the difference of two self-consistent total energies, with and without the hole (ΔSCF). The hole is spherical and has no spin, and the rest of the core is frozen. The runs have no spin. The electron leaves the slab. Our own classical correction turns the thin slab, with a hole in every cell, into a thick solid with one hole. It treats the hole as a charge in a layered dielectric (after Komsa and Pasquarello, Phys. Rev. Lett. 110, 095505, 2013), whose permittivity is the slab's own answer to a field in r²SCAN. With a hole the bands' fillings are held, with few or no empty bands, so VASP's warnings of too few bands and of their order are expected. The energy is minimised until a step gains under 3 meV, or for at most 16 steps (twice, if those still gain over 30), in PBEsol from the ground state's orbitals, and then in each other functional from the last one's. That aims at the state which grows out of the ground state, though where the hole pulls an empty level down, electrons can drift into it. Charges are Bader's, from critic2, and count the hole's own. They're only a rough guide to a shift, since a hole makes its atom's basin swell, and the border between two atoms of one element moves easily. So a species' gain of Bader electrons overstates what the hole draws from the slab, most of all where its atom is bonded to the surface. A bond here is a distance within about 0.4 Å of the sum of two covalent radii.", "scale": "", "known_errors": "Our lab check was on OH, water and small molecules on oxides, half of them on TiO₂. r²SCAN missed 14 measured shifts between two lines of one element in one sample by 0.30 eV on average, or 11% of their mean size (HSE06 by 0.31 eV and PBEsol by 0.29 eV), and by 1.1 at most, and had the right sign in 14 of the 14 of 0.2 eV or more. It missed 4 distances between lines of unlike elements by 0.34 eV on average, or 0.16% (HSE06 by 0.26 eV and PBEsol by 0.53 eV), and by 0.5 at most. That met our own marks. It had no case like this one, with such a species on this sort of substrate, so these values' errors may be larger. A transition metal's own line in a compound is less sure: r²SCAN missed 6 measured shifts of Ti, Cr, Fe and Co between gases by 0.45 eV on average, or 18% (HSE06 by 0.30 eV). The scale of Mo and Hf is set in a metallic crystal, and carries over to other materials less well. On such scales r²SCAN's binding energies of gases were off from measurements by -0.1 to +0.1 eV for Sn, -1.2 to -0.3 eV for Ti, -1.1 to -0.3 eV for Cr, +0.3 to +0.4 eV for Fe and +0.2 to +0.9 eV for Co (at most 0.3%), and no other element was tested. A distance between such a line and another element's has that error too, and shifts between like compounds should be surer. On the molecules by which we chose the PAW files, r²SCAN's shifts differed on average from those of all-electron PySCF, whose whole core relaxes, by 0.17 eV for Mo (3%; 4 molecules; 0.04 eV in the final-state part alone), 0.03 eV for O (2%; 8 molecules; 0.05 eV in the final-state part alone), 0.09 eV for Cl (3%; 7 molecules; 0.03 eV in the final-state part alone) and 0.04 eV for Hf (2%; 3 molecules; 0.25 eV in the final-state part alone). In tests on a few insulators and semiconductors, a line moved by 0.03 eV on average and 0.16 at most with the holes twice as far apart, at the same coverage (21 holes, in PBEsol); by 0.03 eV on average and 0.10 at most with a thicker slab (9 holes, in PBEsol); by 0.01 eV on average and 0.08 at most with a finer k-mesh (15 holes, in PBEsol); by 0.03 eV on average and 0.13 at most with a cutoff of 600 eV and exact projectors (9 holes, in r²SCAN). Between our thin slabs of one compound, the distance of the substrate's own lines from each other varies by up to about 0.4 eV (0.7 in SrTiO₃). No shift of a surface species from a free molecule was checked against measurements, and such a one also has the error of the face's vacuum level. The lines are for this coverage, and include the field of the species in the other cells. In three PBEsol tests outside metals, a quarter of the coverage moved a line by 0.14 to 0.37 eV, or 14 to 27% of the species' change to the vacuum level. A line also depends on its structure: bonds 0.02 Å shorter moved one molecule's Hf 4f by 0.22 eV.", "substrate": {"about": "Its own lines are of a hole on one atom near the clean slab's middle, which is only 5 Å under its outermost atoms, moved by their initial-state shifts to the mean of that element's atoms there.", "binding_energy_eV": {"Hf 4f7/2": {"r²SCAN": 21.39, "HSE06": 21.39, "PBEsol": 21.0}, "O 1s": {"r²SCAN": 535.3, "HSE06": 535.31, "PBEsol": 535.4}}, "standard_deviation_of_those_atoms'_levels_in_r²SCAN_eV": {"Hf": 0.03, "O": 0.16}, "electronic_permittivity_in_the_slab's_middle_in_r²SCAN": 4.3, "change_of_the_vacuum_level_from_the_clean_face's_in_r²SCAN_eV": 0.62}, "lines": [{"line": "Mo 3d5/2", "atom": "Mo1", "which_is": "Mo in ClMoO2, bonded to 2 O and Cl, and to 3 O of the surface", "atoms_like_it_with_itself": 1, "bond_lengths_ang": {"O": [1.69, 1.75], "Cl": [2.37], "surface O": [1.98, 2.12, 2.23]}, "height_over_the_clean_face's_outermost_heavy_atom_ang": 1.0, "doubt": "Its energy was slow to settle, probably as electrons drifted into a level that the hole pulls down. So every functional's value may include some or all of that transfer, and a measured line may be split, or lie higher. The functionals differ by over 1 eV, which is far more than usual.", "binding_energy_eV": {"r²SCAN": 237.58, "HSE06": 238.41, "PBEsol": 237.02}, "shifts": [{"from": "free MoO2Cl2's Mo bonded to 2 O and 2 Cl", "eV": {"r²SCAN": -2.04, "HSE06": -1.87, "PBEsol": -2.12}, "initial-state_part_in_r²SCAN_eV": -0.31, "final-state_part_in_r²SCAN_eV": -1.73}], "in_r²SCAN": {"bader_charge_without_and_with_the_hole_e": [2.68, 2.37], "species'_gain_of_bader_electrons_with_the_hole": 0.58, "correction_for_the_hole's_images_already_included_eV": 3.22}}, {"line": "O 1s", "atom": "O2", "which_is": "O in ClMoO2, bonded to Mo, and to Hf of the surface", "atoms_like_it_with_itself": 1, "bond_lengths_ang": {"Mo": [1.75], "surface Hf": [2.28]}, "height_over_the_clean_face's_outermost_heavy_atom_ang": 0.9, "binding_energy_eV": {"r²SCAN": 536.05, "HSE06": 536.12, "PBEsol": 536.1}, "shifts": [{"from": "the substrate's own line", "eV": {"r²SCAN": 0.75, "HSE06": 0.81, "PBEsol": 0.7}, "initial-state_part_in_r²SCAN_eV": 1.03, "final-state_part_in_r²SCAN_eV": -0.28}, {"from": "free MoO2Cl2's O bonded to Mo", "eV": {"r²SCAN": -2.34, "HSE06": -2.32, "PBEsol": -2.37}, "initial-state_part_in_r²SCAN_eV": -0.89, "final-state_part_in_r²SCAN_eV": -1.45}], "in_r²SCAN": {"bader_charge_without_and_with_the_hole_e": [-0.94, -0.63], "species'_gain_of_bader_electrons_with_the_hole": 0.36, "correction_for_the_hole's_images_already_included_eV": 3.24}}, {"line": "Cl 2p3/2", "atom": "Cl3", "which_is": "Cl in ClMoO2, bonded to Mo", "atoms_like_it_with_itself": 1, "bond_lengths_ang": {"Mo": [2.37]}, "hydrogen_bonds": ["accepted from O, 2.48 Å from the H"], "height_over_the_clean_face's_outermost_heavy_atom_ang": 1.8, "binding_energy_eV": {"r²SCAN": 203.67, "HSE06": 203.73, "PBEsol": 203.69}, "shifts": [{"from": "free MoO2Cl2's Cl bonded to Mo", "eV": {"r²SCAN": -2.87, "HSE06": -2.86, "PBEsol": -2.88}, "initial-state_part_in_r²SCAN_eV": -1.57, "final-state_part_in_r²SCAN_eV": -1.3}], "in_r²SCAN": {"bader_charge_without_and_with_the_hole_e": [-0.57, 0.08], "species'_gain_of_bader_electrons_with_the_hole": 0.26, "correction_for_the_hole's_images_already_included_eV": 3.36}}, {"line": "O 1s", "atom": "O4", "which_is": "O in ClMoO2, bonded to Mo", "atoms_like_it_with_itself": 1, "bond_lengths_ang": {"Mo": [1.69]}, "height_over_the_clean_face's_outermost_heavy_atom_ang": 2.4, "binding_energy_eV": {"r²SCAN": 535.74, "HSE06": 535.88, "PBEsol": 535.76}, "shifts": [{"from": "the substrate's own line", "eV": {"r²SCAN": 0.44, "HSE06": 0.57, "PBEsol": 0.36}, "initial-state_part_in_r²SCAN_eV": 0.84, "final-state_part_in_r²SCAN_eV": -0.4}, {"from": "free MoO2Cl2's O bonded to Mo", "eV": {"r²SCAN": -2.65, "HSE06": -2.56, "PBEsol": -2.7}, "initial-state_part_in_r²SCAN_eV": -1.08, "final-state_part_in_r²SCAN_eV": -1.57}], "in_r²SCAN": {"bader_charge_without_and_with_the_hole_e": [-0.78, -0.51], "species'_gain_of_bader_electrons_with_the_hole": 0.41, "correction_for_the_hole's_images_already_included_eV": 3.28}}, {"line": "O 1s", "atom": "O5", "which_is": "surface O bonded to H and 2 Hf, and to Mo of the species", "atoms_like_it_with_itself": 1, "bond_lengths_ang": {"H": [0.96], "Hf": [2.18, 2.39], "species Mo": [2.23]}, "height_over_the_clean_face's_outermost_heavy_atom_ang": 0.2, "binding_energy_eV": {"r²SCAN": 537.33, "HSE06": 537.38, "PBEsol": 537.3}, "shifts": [{"from": "the substrate's own line", "eV": {"r²SCAN": 2.02, "HSE06": 2.07, "PBEsol": 1.9}, "initial-state_part_in_r²SCAN_eV": 1.11, "final-state_part_in_r²SCAN_eV": 0.91}], "in_r²SCAN": {"bader_charge_without_and_with_the_hole_e": [-1.33, -0.83], "correction_for_the_hole's_images_already_included_eV": 3.13}}, {"line": "Hf 4f7/2", "atom": "Hf6", "which_is": "surface Hf bonded to 6 O, and to O of the species", "atoms_like_it_with_itself": 1, "bond_lengths_ang": {"O": [2.0, 2.08, 2.13, 2.13, 2.15, 2.29], "species O": [2.28]}, "height_over_the_clean_face's_outermost_heavy_atom_ang": -1.1, "binding_energy_eV": {"r²SCAN": 21.25, "HSE06": 21.25, "PBEsol": 20.87}, "shifts": [{"from": "the substrate's own line", "eV": {"r²SCAN": -0.14, "HSE06": -0.14, "PBEsol": -0.13}, "initial-state_part_in_r²SCAN_eV": -0.29, "final-state_part_in_r²SCAN_eV": 0.15}], "in_r²SCAN": {"bader_charge_without_and_with_the_hole_e": [2.65, 2.8], "correction_for_the_hole's_images_already_included_eV": 3.0}}, {"line": "O 1s", "atom": "O7", "which_is": "surface O bonded to 2 Hf, and to Mo of the species", "atoms_like_it_with_itself": 1, "bond_lengths_ang": {"Hf": [2.03, 2.15], "species Mo": [2.12]}, "height_over_the_clean_face's_outermost_heavy_atom_ang": -0.9, "binding_energy_eV": {"r²SCAN": 534.73, "HSE06": 534.76, "PBEsol": 534.85}, "shifts": [{"from": "the substrate's own line", "eV": {"r²SCAN": -0.57, "HSE06": -0.55, "PBEsol": -0.56}, "initial-state_part_in_r²SCAN_eV": -0.54, "final-state_part_in_r²SCAN_eV": -0.03}], "in_r²SCAN": {"bader_charge_without_and_with_the_hole_e": [-1.29, -0.8], "correction_for_the_hole's_images_already_included_eV": 3.07}}, {"line": "O 1s", "atom": "O8", "which_is": "surface O bonded to 2 Hf, and to Mo of the species", "atoms_like_it_with_itself": 1, "bond_lengths_ang": {"Hf": [2.07, 2.17], "species Mo": [1.98]}, "height_over_the_clean_face's_outermost_heavy_atom_ang": -0.2, "binding_energy_eV": {"r²SCAN": 535.87, "HSE06": 535.92, "PBEsol": 535.95}, "shifts": [{"from": "the substrate's own line", "eV": {"r²SCAN": 0.57, "HSE06": 0.61, "PBEsol": 0.55}, "initial-state_part_in_r²SCAN_eV": 0.57, "final-state_part_in_r²SCAN_eV": 0.0}], "in_r²SCAN": {"bader_charge_without_and_with_the_hole_e": [-1.22, -0.77], "correction_for_the_hole's_images_already_included_eV": 3.1}}], "agreement_of_the_functionals": {"shifts_whose_sign_they_agree_on": 10, "shifts_whose_sign_they_disagree_on": 0, "their_mean_span": "0.10 eV, or 7% of the shifts' mean size"}, "clean_face's_top_atoms'_binding_energies_in_r²SCAN_eV": ["O bonded to H and 2 Hf, 0.0 Å deep: 536.45", "Hf bonded to 6 O, 1.2 Å deep: 21.38", "Hf bonded to 7 O, 1.5 Å deep: 21.54", "O bonded to 2 Hf, 0.3 Å deep: 534.67", "O bonded to 3 Hf, 1.7 Å deep: 535.20", "O bonded to 4 Hf, 2.8 Å deep: 535.68", "O bonded to H and 2 Hf, 0.7 Å deep: 536.60"], "structure": {"about": "In Å, with z along the outward normal. The atoms with lines are numbered, and the rest of the species and the slab's nearest atoms follow.", "cell_ang": [[10.179, 0.0, 0.0], [0.0, 10.368, 0.0], [0.0, 0.0, 24.0]], "atoms": ["Mo1 0.00 0.00 0.00", "O2 -1.51 0.87 -0.10", "Cl3 -0.72 -2.09 0.87", "O4 0.76 0.45 1.44", "O5 1.67 -1.23 -0.81", "Hf6 -2.49 0.22 -2.06", "O7 -0.65 -0.85 -1.83", "O8 1.07 1.18 -1.18", "H 2.09 -1.91 -0.27", "O -4.07 1.20 -1.30", "Hf 0.43 -2.46 -2.45", "Hf 2.59 0.19 -2.19", "O -1.29 1.78 -2.74", "O -3.07 -1.24 -3.50", "O -3.36 -1.38 -0.97", "Hf 0.44 2.79 -2.50", "O -3.56 1.28 -3.79", "H -2.89 -1.92 -0.33", "O 1.50 1.26 -3.75", "O 1.78 3.73 -1.10", "H -2.85 3.14 -0.44", "H 1.79 3.54 -0.16", "O 2.01 -1.26 -3.47", "O 1.29 -3.86 -1.25", "O -0.28 -1.76 -4.40", "H 5.00 -0.11 -1.31", "O 4.36 -0.79 -1.66", "O -1.26 -3.52 -2.75", "O 3.75 1.75 -2.71", "Hf -4.62 2.73 -2.43", "Hf -4.56 -2.44 -2.42", "Hf -2.01 2.38 -4.70"]}, "run_times": ["the ground state of a slab in VASP, in PBEsol and then r²SCAN and then HSE06, with its answer to a field (123 atoms): 2,542 s on 16 vCPUs (AMD EPYC).", "a core hole of a slab in VASP, in PBEsol and then r²SCAN and then HSE06, 8 runs (123 atoms): 974 to 2,353 s each on 16 vCPUs (AMD EPYC, Intel Xeon)."]}